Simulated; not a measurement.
{"property": "capture of carriers at a defect's level", "host": "wurtzite ZnO", "formula": "ZnO", "space_group": "P6_3mc", "defect": "a vacancy of Zn next to a vacancy of Zn", "symbol": "v_Zn–v_Zn", "level": "(-2/-3)", "method": "Every value is calculated by DFT, and not measured, in our plane-wave PAW DFT code. Each is under its method's name: the screened hybrid HSE06; DD-r²SCAN, which is r²SCAN with a share of 1/ε∞ = 0.229 of unscreened exact exchange; the middle-range hybrid HISS; or plain r²SCAN, whose gap is too narrow. The cell has 140 sites, on r²SCAN's lattice, with one mean-value k-point and smooth cutoffs centred on 510 eV (HSE06 and HISS) and 540 eV (DD-r²SCAN and r²SCAN). Each charge's start came from a search of many sites, shapes and spins in r²SCAN and HSE06, on an earlier build. HSE06 relaxed those starts. To find two states that a downhill path joins, one charge's structure is then given the other charge and relaxed. Each method relaxed both states at those spins, and followed each along the line through the minima, with closed shells kept unpolarised. Lower electronic states were searched for at both minima's structures, and not at the other points. The points take a looser SCF tolerance than the default, which moved a test's energy by under 0.2 meV. Where the carrier leaves its orbital on the defect, the difference of the two curves is extended as a straight line. Levels have Kumagai and Oba's correction (Phys. Rev. B 89, 195205), and count from that method's own band edges. The ions beyond the cell are added, as a second vibration that a point charge displaces, to the relaxation energies, Huang–Rhys factors, light, barriers and cross-sections. Cross-sections follow Alkauskas, Yan and Van de Walle (Phys. Rev. B 90, 075202), on each method's anharmonic curves. All take HSE06's electron–phonon coupling with the bands within 26 meV of the edge, uncorrected for the cell's charge, and a point charge's Sommerfeld factor at HSE06's harmonic mean mass. That analysis is by our own code. There is no spin–orbit coupling, dispersion term, vibrational entropy or narrowing of the gap by vibrations.", "lab_check": {"result": "This kind missed most of the marks that were set before it was compared with measurements. Only its levels passed. The figures are HSE06's, mostly for Si, Ge and GaN, and no gate oxide or silicon nitride was checked.", "levels": "Passed in HSE06 and DD-r²SCAN, and missed in the other two. 55 of 57 were found, and missed by 0.13 eV on average (10% of the gap), and by up to 0.67. DD-r²SCAN's missed by 0.13, HISS's by 0.18 and r²SCAN's by 0.28. Differences within a host missed by 0.14 eV, which is 90% of their mean size, though those over 0.2 eV had the right sign in 93% of pairs. The only three in oxides (Ga₂O₃ and ZnO) were all about 0.4 eV too shallow (34 to 71% of their depth). HSE06's gaps of GaN and AlN are 8% too narrow, and the other hybrids' 5 to 16% too wide. Oxides' gaps may be further off.", "relaxation_energies": "Missed. 20 were too large by 0.17 eV on average (53% of the measured mean), as an offset and not a factor, and the other hybrids' were larger still. In GaN about 0.07 eV of that comes from how the measured ones are defined. Changes within a host were good to 28%, and those over 0.1 eV had the right sign in 96% of pairs. Ten phonon energies were 37% too low, largely as they leave out the ions beyond the cell.", "light": "Missed. All 16 energies were too low, by 0.45 eV on average (17%; DD-r²SCAN's missed by 12% and HISS's by 11%) and by up to 1.3 in ZnO, though changes over 0.2 eV within a host all had the right sign. Ten widths in GaN were within 11% on average, but their order was unreliable.", "cross_sections": "Missed badly. 30 of 44 got a value. The 16 that release under three times their relaxation energy were off by a median factor of 10, and by up to 10⁵. The other 14 were off by a median factor of about 6,000, and by up to 10¹⁰ or more, nearly all too low, as were all 7 at attractive centres.", "barriers": "Missed. The cross-sections' own had a value for only 11, which missed by 0.02 eV on average, or as much as their size. Of the 16 classical barriers on the curves, 8 were under 0.1 eV, and the rest were 0.12 to 2.3 eV. So a high barrier or a small cross-section here doesn't show that the real capture is slow."}, "known_error": "A random sample, of 69 levels of 25 defects, was repeated in HSE06 in a cell about twice as large, at one k-point. In gaps over 2 eV the levels moved by 0.3% of the gap on average, the relaxation energies by 1.5% of their mean and the barriers by 5% of theirs. In narrower gaps those were 1.3%, 7% and 27%, the last mostly in a few cases. Cross-sections typically moved under twofold, but at worst by over 10⁵ (in Ge). By the later, fuller set of those repeats, about one in nine distances between the minima, and one in seven Huang–Rhys factors, moved by 10% or more. Searching 26 crossings in all coordinates changed their barriers by about 20% of their mean, and lowered 5 by over 0.1 eV. In a small cell, VASP's HSE06 repeated 172 sums of the two relaxation energies to 0.3% of their mean in the wider gaps, and to 0.5% in the narrower. In one more it ended in another electronic state, and was 55% higher. A barrier that rests on an extended curve is rough. Searching 61 defects again, with three times the random moves, found a lower state at 7 of their 183 stable charges (4%).", "definitions": "Q is the mass-weighted distance along the straight line from the higher charge's minimum (x = 0) to the lower's (x = 1). A charge's relaxation energy is its energy at the other's structure above its own minimum. Its phonon energy is from the cell's curvature along Q about that minimum, and its Huang–Rhys factor counts the phonons in its relaxation. A barrier on the curves is the least classical energy at which the two states meet, with the carrier at its band's edge. Tunnelling or a crossing off the line can make a real activation energy far lower, and a repulsive centre's field adds to it. Marcus's is (released − λ)²/4λ, for the mean relaxation energy λ, where the two are within twofold. A capture is inverted if it releases more than the final charge's relaxation energy. Light's energies are vertical ones, between the level and that band's edge. They're given where they lie in the gap and both charges keep the carrier on the defect, and don't show that it glows. A width is at half height, for a Gaussian. It takes one vibration along the line for all those in the cell, and so is narrower than they would give wherever soft and stiff ones both take part. A cross-section is for direct capture by many phonons alone, into one final structure, and is the coefficient over √(3kT/m), with the density-of-states mass. It leaves out capture through excited or hydrogen-like states, other vibrations, Auger capture and light, so a real one can be far larger. The carrier is taken to be in its band, though many oxides trap holes by themselves. A host's atom between the sites, with an empty site beside it, has sometimes just swung aside by about 1 Å, with its bonds whole. A small v is a vacancy.", "notes_with_values_in_HSE06_unless_they_name_another_method": ["Some of these results are doubtful; see the notes after them."], "band_gap_eV": {"HSE06": 2.54, "DD-r²SCAN": 3.35, "HISS": 3.46, "r²SCAN": 1.26}, "level_above_valence_band_eV": {"HSE06": -0.03, "DD-r²SCAN": -0.06, "HISS": -0.49, "r²SCAN": 0.35}, "distance_between_the_minima_u½Å": {"HSE06": 0.86, "DD-r²SCAN": 0.88, "HISS": 0.81, "r²SCAN": 1.19}, "longest_move_of_an_atom_Å": {"HSE06": 0.07, "DD-r²SCAN": 0.08, "HISS": 0.11, "r²SCAN": 0.09}, "part_of_each_relaxation_energy_from_ions_beyond_the_cell_eV": 0.21, "states": [{"charge": -2, "net_spin_μB": 0, "structure_in_HSE06": "A 4-fold site of Zn is empty. A 4-fold site of Zn is empty. The two empty sites are 3.24 Å apart.", "relaxation_energy_eV": {"HSE06": 0.28, "DD-r²SCAN": 0.3, "HISS": 0.28, "r²SCAN": 0.3}, "phonon_energy_meV": {"HSE06": 30, "DD-r²SCAN": 32, "HISS": 31, "r²SCAN": 24}, "Huang_Rhys_factor": {"HSE06": 5.5, "DD-r²SCAN": 5.7, "HISS": 5.4, "r²SCAN": 6.8}}, {"charge": -3, "net_spin_μB": 1, "structure_in_HSE06": "A 4-fold site of Zn is empty. A 4-fold site of Zn is empty. The two empty sites are 3.24 Å apart.", "relaxation_energy_eV": {"HSE06": 0.29, "DD-r²SCAN": 0.31, "HISS": 0.29, "r²SCAN": 0.3}, "phonon_energy_meV": {"HSE06": 30, "DD-r²SCAN": 32, "HISS": 33, "r²SCAN": 23}, "Huang_Rhys_factor": {"HSE06": 5.7, "DD-r²SCAN": 6.0, "HISS": 5.6, "r²SCAN": 6.9}}], "electron_capture": {"reaction": "v_Zn–v_Zn(-2) + e⁻ → v_Zn–v_Zn(-3)", "centre": "repulsive", "energy_released_eV": {"HSE06": 2.58, "DD-r²SCAN": 3.41, "HISS": 3.95, "r²SCAN": 0.91}, "barrier_on_the_curves_eV": {"HSE06": "over 2.5", "DD-r²SCAN": "over 2.5", "HISS": "over 2.5"}, "Marcus's_barrier_eV": {"HSE06": "over 2.5", "DD-r²SCAN": "over 2.5", "HISS": "over 2.5", "r²SCAN": 0.31}, "emitted_light_eV": {"HSE06": 2.28, "DD-r²SCAN": 3.11, "r²SCAN": 0.61}, "its_width_at_0_K_eV": {"HSE06": 0.31, "DD-r²SCAN": 0.32, "r²SCAN": 0.3}, "absorbed_light_that_frees_the_carrier_eV": {"r²SCAN": 1.21}, "no_cross_section": "No usable electron–phonon coupling was obtained."}, "hole_capture": {"reaction": "v_Zn–v_Zn(-3) + h⁺ → v_Zn–v_Zn(-2)", "centre": "attractive", "energy_released_eV": {"HSE06": -0.03, "DD-r²SCAN": -0.06, "HISS": -0.49, "r²SCAN": 0.35}, "barrier_on_the_curves_eV": {"HSE06": 0.09, "r²SCAN": 0.0}, "Marcus's_barrier_eV": {"HSE06": 0.09, "DD-r²SCAN": 0.11, "HISS": 0.52, "r²SCAN": 0.0}, "emitted_light_eV": {"r²SCAN": 0.05}, "absorbed_light_that_frees_the_carrier_eV": {"HSE06": 0.26, "DD-r²SCAN": 0.24, "r²SCAN": 0.65}, "no_cross_section": "No usable electron–phonon coupling was obtained."}, "agreement_between_methods": {"the_level_lies": {"outside the gap": "HSE06, DD-r²SCAN and HISS", "in the gap's lower half": "r²SCAN"}, "the_lower_barrier_on_the_curves_is": {"the hole's": "HSE06, DD-r²SCAN, HISS and r²SCAN"}, "the_electron's_capture_is": {"inverted": "HSE06, DD-r²SCAN, HISS and r²SCAN"}, "the_hole's_capture_is": {"not inverted": "HSE06, DD-r²SCAN and HISS", "inverted": "r²SCAN"}, "range_of_λ_among_the_hybrids_as_percent_of_its_mean": 4}, "atoms_in_HSE06": {"orbital_that_takes_the_carrier": "By Löwdin's projections at x = 0.5 and one k-point, which can make like atoms differ, it has 38% on O1 (mostly p) and 6% on O2 (mostly p), and 7% on the half of the atoms that is furthest from the defect.", "bonds_and_near_distances_that_change_most_Å_from_-2_to_-3": ["Zn1–O1 1.878 → 1.944", "O1–Zn5 1.881 → 1.941", "O7–O4 3.626 → 3.683", "O3–O1 3.405 → 3.363", "O1–O6 3.553 → 3.515", "O9–Zn2 2.059 → 2.093", "Zn6–O10 2.051 → 2.070", "Zn3–O8 2.001 → 2.016", "Zn4–O2 1.902 → 1.890"], "shortest_distances_between_a_vacancy's_neighbours_Å": ["O–O 3.32 → 3.35 (3.24 in the perfect crystal)", "O–O 3.41 → 3.36 (3.24 in the perfect crystal)", "O–O 3.47 → 3.46 (3.24 in the perfect crystal)", "O–O 3.51 → 3.48 (3.24 in the perfect crystal)", "O–O 3.53 → 3.54 (3.24 in the perfect crystal)", "O–O 3.53 → 3.53 (3.24 in the perfect crystal)"], "columns": "atom | place at x = 0, in Å from the defect's middle | move to x = 1, in Å | moments at x = 0 and 1, in μB | Bader charges likewise", "nearest_atoms": ["O1 | 0.87 0.55 -0.68 | -0.02 -0.05 0.04 | 0.00 0.90 | -0.85 -0.70", "O2 | -0.80 3.42 -0.66 | 0.00 0.00 0.01 | 0.00 0.01 | -1.21 -1.29", "O3 | 2.57 -2.41 -0.69 | -0.01 0.01 0.01 | 0.00 0.01 | -1.24 -1.29", "O4 | -2.59 0.39 -0.67 | -0.02 -0.01 0.00 | 0.00 0.00 | -1.24 -1.29", "O5 | -0.96 -2.45 -0.69 | -0.01 -0.02 0.00 | 0.00 0.00 | -1.23 -1.29", "O6 | 0.82 -1.42 2.28 | 0.00 0.00 0.03 | 0.00 0.00 | -1.27 -1.30", "O7 | -0.81 1.43 2.31 | 0.00 0.00 0.05 | 0.00 0.00 | -1.27 -1.30", "Zn1 | 0.75 0.43 -2.55 | 0.01 0.00 -0.03 | 0.00 0.03 | 1.33 1.31", "Zn2 | -2.35 -1.36 0.00 | 0.02 0.01 0.00 | 0.00 0.00 | 1.32 1.30", "Zn3 | -0.80 -2.33 -2.57 | 0.00 0.00 0.01 | 0.00 0.00 | 1.30 1.29", "Zn4 | -2.41 4.16 0.02 | 0.01 -0.01 0.00 | 0.00 0.00 | 1.31 1.30", "Zn5 | 2.39 1.39 0.04 | 0.03 0.02 0.00 | 0.00 0.03 | 1.33 1.31", "O8 | -0.80 -4.21 -3.27 | 0.00 -0.01 -0.01 | 0.00 0.00 | -1.31 -1.31", "O9 | -4.06 -2.35 -0.61 | -0.01 -0.01 0.00 | 0.00 0.00 | -1.30 -1.31", "Zn6 | -0.82 1.41 5.08 | -0.01 0.00 -0.03 | 0.00 0.00 | 1.31 1.31", "O10 | -0.82 1.40 7.13 | 0.00 0.00 -0.01 | 0.00 0.00 | -1.31 -1.31"]}, "curves_in_HSE06": {"columns": "x | Q in u½Å | the cell's energy in eV above its own minimum, of v_Zn–v_Zn(-2) | of v_Zn–v_Zn(-3). Brackets mark a point that the curve leaves out, as one charge's electrons are changing their state there or before it, and a dash one that wasn't obtained.", "points": ["-5.12 | -4.39 | 2.609 | 3.633", "-3.86 | -3.31 | 1.417 | 2.224", "-2.62 | -2.25 | 0.622 | 1.194", "-1.34 | -1.15 | 0.152 | 0.477", "0.00 | 0.00 | 0.000 | 0.083", "0.25 | 0.21 | 0.005 | 0.046", "0.50 | 0.43 | 0.019 | 0.020", "0.75 | 0.64 | 0.043 | 0.005", "1.00 | 0.86 | 0.076 | 0.000", "2.31 | 1.98 | 0.378 | 0.132", "3.82 | 3.27 | 0.961 | 0.579", "5.47 | 4.69 | 1.833 | 1.378", "7.29 | 6.25 | 3.040 | 2.584"]}, "host_crystal": {"primitive_cell_Å": ["3.2354 0.0000 0.0000", "-1.6177 2.8020 0.0000", "0.0000 0.0000 5.2115"], "supercell_matrix": [[2, 4, -1], [1, -3, -1], [-4, -3, -1]], "nearest_image_Å": 12.4, "means_over_directions_in_r²SCAN": {"optical_permittivity": 4.36, "static_permittivity": 9.08, "mean_longitudinal_optical_phonon_meV": 70}, "masses_of_one_band_and_valley_in_HSE06": {"electron": {"density_of_states": 0.25, "harmonic_mean": 0.25}, "hole": {"density_of_states": 1.7, "harmonic_mean": 0.7}}}, "notes_on_the_results": {"notes_with_values_in_HSE06_unless_they_name_another_method": ["This v_Zn–v_Zn(-2) lies 1.60 eV above the lowest that was found at that charge, and so is metastable. The level between the two charges' lowest states is at 1.56 eV from the valence band's edge.", "v_Zn–v_Zn(-2) is never the lowest charge (a negative U), by at least 0.09 eV: -1 and -3 are equal at 1.65 eV from the valence band's edge.", "At its own structure v_Zn–v_Zn(-2) has a lower electronic state than the one whose values are given: by 1.06 eV in HSE06 (net spin 2 μB), 1.39 eV in DD-r²SCAN (net spin 2 μB), 1.70 eV in HISS (net spin 2 μB) and 0.39 eV in r²SCAN (net spin 2 μB).", "At the other charge's structure v_Zn–v_Zn(-2) has a lower electronic state than the one whose values are given: by 1.12 eV in HSE06 (net spin 2 μB), 1.45 eV in DD-r²SCAN (net spin 2 μB), 1.74 eV in HISS (net spin 2 μB) and 0.53 eV in r²SCAN (net spin 2 μB).", "In the search for starts this pair at -3 lay above its separated parts at every Fermi level, so there it isn't bound, and would last only while they can't move.", "In HSE06, DD-r²SCAN and HISS the level lies outside the gap, so one of the two charges would give up its carrier to a band."]}, "run_times": ["HSE06 relaxation and search for lower electronic states in our DFT code, 4 runs (138 atoms): 21 to 39 s each on one H100.", "HSE06 in our DFT code: both charges' relaxations, the points of both curves, and the searches for lower electronic states (138 atoms): 215 s on one H100.", "HSE06 relaxation of the perfect supercell, and band edges in the primitive cell, in our DFT code (140 atoms): 13 s on one H200.", "HSE06 electron–phonon couplings with the band edges in our DFT code (138 atoms): 49 s on one H100.", "DD-r²SCAN in our DFT code: both charges' relaxations, the points of both curves, and the searches for lower electronic states (138 atoms): 384 s on one H100.", "DD-r²SCAN relaxation of the perfect supercell, and band edges in the primitive cell, in our DFT code (140 atoms): 17 s on one H200.", "HISS in our DFT code: both charges' relaxations, the points of both curves, and the searches for lower electronic states (138 atoms): 342 s on one H100.", "HISS relaxation of the perfect supercell, and band edges in the primitive cell, in our DFT code (140 atoms): 26 s on one H200.", "r²SCAN in our DFT code: both charges' relaxations, the points of both curves, and the searches for lower electronic states (138 atoms): 1,089 s on 32 vCPUs (AMD EPYC 9755).", "r²SCAN relaxation of the perfect supercell, and band edges in the primitive cell, in our DFT code (140 atoms): 12 s on 32 vCPUs (AMD EPYC)."]}